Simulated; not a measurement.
{"formula": "SrCoAl2", "space_group": "Cmcm", "property": "magnetic ground state among collinear orders", "method": {"name": "r²SCAN", "program": "dft", "known_error": "On metals of V to Ni other than oxides and halides in our tests, it told rightly whether a magnet has a net moment or is an antiferromagnet in 82 of 96, made strong magnets' net moments 14% too large on average, and gave moments to 13 of 22 that have no magnetic order. Its competing phases and elements may have used any of our builds. Put on one zero, their energies agreed within 0.13 meV per atom in nine of ten, but about one magnetic run in fifty ended in another state."}, "notes": ["The moments are spins alone, and a site's is that within a sphere whose radius is about 0.4 of its atom's shortest bond.", "r²SCAN puts the magnetic metals Cr, Fe and Co too low in energy beside many of their compounds, so one that has been made can seem unstable, most of all where that element is among its competing phases.", "Plain r²SCAN's moments in the antiferromagnetic metals that we tested were about right where the measured ones are large, but 1 to 2 μB too high where those are about 2 μB or less. Plain r²SCAN also gives moments, small or large, to many metals that have no magnetic order."], "caution": "Some of these results are doubtful; see the notes after them.", "structure": {"cell": {"a": 4.109, "b": 11.392, "c": 7.146}, "sites": [["Sr", "4c", 0, 0.044, 0.25], ["Co", "4c", 0, 0.7772, 0.25], ["Al", "8f", 0, 0.3114, 0.0651]], "relaxed_in": "r²SCAN", "starting_structure": "a calculated one from the Alexandria database"}, "values": {"magnetic_order": "antiferromagnetic", "kind_of_order_is_decided_in_this_method": true, "net_moment_μB_per_formula_unit": 0.0, "site_moments_μB": {"Co": [0.7, -0.7]}, "list_of_orders": [{"order": "the ground state's order (spins opposed in none of the Co–Co pairs at 4.10 Å, all at 4.15 Å, none at 6.07 Å and all at 6.17 Å)", "energy_meV_per_magnetic_atom": -5.6}, {"order": "spins opposed in all of the Co–Co pairs at 4.10 Å, half at 4.15 Å, half at 6.07 Å and none at 6.17 Å", "energy_meV_per_magnetic_atom": -3.8}, {"order": "spins opposed in all of the Co–Co pairs at 4.10 Å, half at 4.15 Å, half at 6.07 Å and half at 6.17 Å (0.5 μB on Co)", "energy_meV_per_magnetic_atom": -2.6}, {"order": "spins opposed in all of the Co–Co pairs at 4.10 Å, half at 4.15 Å, half at 6.07 Å and all at 6.17 Å (0.4 μB on Co)", "energy_meV_per_magnetic_atom": -1.8}, {"order": "no moments", "energy_meV_per_magnetic_atom": 0}]}, "ground_state": {"method": "r²SCAN", "program": "dft", "energy_above_hull_meV_per_atom": 162}, "notes_on_the_results": {"notes": ["By their coarse meshes of k-points, the list's energies can be several meV off.", "Spins are parallel out to 4.11 Å, and opposed in all of the Co–Co pairs at 4.17 Å. The spins form alternating (001) layers, 3.6 Å apart. Only some starts reach its moments, and DFT often gives such a metal moments that the real one lacks, so this one's may not be real.", "This is the lowest state found from 12 collinear starts. The list's distances and energies, per Co, are from rougher runs with fewer k-points, on the structure relaxed from parallel spins. With the two compared states relaxed and with the full k-points, this state lies 8.0 meV per Co below the state without moments. The list leaves out further states, from −1.2 up."]}}